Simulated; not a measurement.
{"formula": "Cu3Al14S24", "space_group": "Cm", "property": "band gap", "method": {"name": "HSE06, without phonons or spin–orbit coupling", "program": "dft", "known_error": "We have no test on such magnets, and in our tests on 44 magnetic insulators of 3d metals HSE06 missed the measured gap by 0.7 eV on average."}, "notes": ["The remaining notes are on the crystal's structure and ground state.", "r²SCAN can give a metal moments that are too large, or that the real one lacks, and can choose the wrong order."], "values": {"band_gap_eV": 0.23, "gap_type": null, "least_direct_gap_eV": null, "sizes_of_the_largest_moments_within_atomic_spheres_μB": {"S": 0.34, "Cu": 0.26}}, "structure": {"cell": {"a": 12.093, "b": 7.053, "c": 17.252, "beta": 90.33}, "sites": [["Cu", "2a", 0, 0, 0], ["Cu", "2a", 0.3276, 0, 0.3386], ["Cu", "2a", 0.665, 0, 0.6762], ["Al", "2a", 0.1715, 0, 0.5501], ["Al", "2a", 0.3211, 0, 0.0858], ["Al", "2a", 0.337, 0, 0.7132], ["Al", "2a", 0.6561, 0, 0.0386], ["Al", "2a", 0.6607, 0, 0.4211], ["Al", "2a", 0.833, 0, 0.2147], ["Al", "2a", 0.9902, 0, 0.7554], ["Al", "2a", 0.9945, 0, 0.3732], ["Al", "4b", 0.0719, 0.2393, 0.2139], ["Al", "4b", 0.2489, 0.254, 0.8802], ["Al", "4b", 0.4096, 0.2393, 0.549], ["S", "2a", 0.1512, 0, 0.2929], ["S", "2a", 0.1747, 0, 0.7978], ["S", "2a", 0.3289, 0, 0.9572], ["S", "2a", 0.3296, 0, 0.4704], ["S", "2a", 0.4907, 0, 0.6264], ["S", "2a", 0.5014, 0, 0.1319], ["S", "2a", 0.659, 0, 0.2885], ["S", "2a", 0.6757, 0, 0.8024], ["S", "2a", 0.82, 0, 0.9627], ["S", "2a", 0.8393, 0, 0.4654], ["S", "2a", 0.9918, 0, 0.1352], ["S", "2a", 0.9971, 0, 0.6203], ["S", "4b", 0.0738, 0.2327, 0.4652], ["S", "4b", 0.089, 0.2574, 0.9598], ["S", "4b", 0.236, 0.2684, 0.1332], ["S", "4b", 0.2526, 0.2343, 0.6288], ["S", "4b", 0.4119, 0.2343, 0.7994], ["S", "4b", 0.4142, 0.2641, 0.2937]], "relaxed_in": "r²SCAN", "starting_structure": "a calculated one from the Materials Project"}, "ground_state": {"method": "r²SCAN", "program": "dft", "energy_above_hull_meV_per_atom": 56, "band_gap_eV": 0.0, "magnetic_order": "antiferromagnetic"}, "notes_on_the_results": {"notes": ["Whether the gap is direct is left open, since the calculated cell, of 82 atoms, is nearly 6 copies of a smaller one, whose bands it folds together.", "The remaining notes are on the crystal's structure and ground state.", "The ground state's Fermi level lies about 0.6 eV below a gap of about 1.5 eV, with 6 holes between them for every 82 atoms."]}, "run_times": {"this_property": ["HSE06 single point with band energies, 2 runs (82 atoms, 4 k-points, spin-polarised): 3.8 min (bands at 3 k-points) and 6.0 min (bands at 5 k-points) on 32 vCPUs (AMD EPYC).", "PBEsol+U single point (82 atoms, 4 k-points, spin-polarised): 18 s on 16 vCPUs (AMD EPYC).", "HSE06 single point (82 atoms, 4 k-points, spin-polarised): 2.3 min on 32 vCPUs (AMD EPYC).", "Together these used 6.5 vCPU-hours."]}}